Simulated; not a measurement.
{"material": "amorphous Al₀.₅Hf₀.₅O₁.₅N₀.₁₇ on Si", "family": "amorphous insulators on silicon, germanium and other cubic channels", "design": {"channel": "Si", "host": "Hf", "guest": "Al", "share": 0.5, "nitrogen": 0.1}, "what": "one periodic stack of amorphous Al₀.₅Hf₀.₅O₁.₅N₀.₁₇ and Si(001), with two interfaces", "formula": "Al23Hf23N9O83Si88", "method": "A stack is periodic, with two abrupt interfaces on Si(001), and has no native oxide, interlayer, hydrogen or fixed charge. The insulator has just enough extra anions to take the electrons of the faces' cut bonds. The insulator was melted and quenched between the faces by the learned potential PET-MAD, with every mass set to 25 u, under restraints that keep the channel whole, its back bonds free of anions, the anions apart and the film unpolarised. Then r²SCAN relaxed it for up to about eight steps at one k-point, with the channel's inner planes held, and lined up the two sides by the potentials at their atoms. The insulator's edges are medians over 6 cells of the glass alone, which PET-MAD quenched and r²SCAN relaxed. They are from PBE0 with 1/ε∞ of exact exchange, in one snapshot of PET-MAD's zero-point and 300 K vibrations. The channel's edges are HSE06's at r²SCAN's lattice, with the valence edge raised as spin–orbit coupling raises r²SCAN's. The code is our DFT code, but for the channel's lattice and spin–orbit shift and the glass's ε∞, which are VASP's.", "check_against_measurements": {"summary": "This method failed its check, against internal photoemission from one group on 12 channels and photoemission from seven groups on silicon. Between channels, a change in the insulator's conduction edge over the channel's valence edge was 0.68 eV off (root mean square), where 0.5 was allowed and predicting no change gives 0.70. A change of insulator was 0.69 eV off for electrons, against 0.64, and 0.87 for holes, against 0.92. Without silica, both were about twice as far off as predicting no change. Against internal photoemission, the conduction edges of insulators other than silica lay 0.5 eV too low on silicon, on average, and 0.5 eV too high on germanium. Barriers for holes were 0.7 eV too high on average, and Al₂O₃'s and HfO₂'s on silicon 0.9 to 2.3 eV too high. Nine of the alloy channels weren't compared, SiGe among them. The channel's gap, which the barrier for electrons subtracts, is unchecked, as are the density, the permittivity and the bonds.", "properties": {}}, "caveats": ["The potential feels no long-range field, and it sets where the ions near the interface end up, and so the interface's dipole. Melting eight pairs again in r²SCAN moved their mean barriers by up to 0.7 eV, and the standard errors leave that out.", "A stack has a gap if r²SCAN gives it over 0.3 eV at its one k-point. The others are averaged in, and the mean is unsound if they are the majority.", "By our own rule, a cell is partly crystallised if its cations' strongest Bragg peak is over half a perfect crystal's. Glassy ones have 0.15 to 0.4 of it, and some lie between.", "The hybrid's gaps of these glasses can miss those of real films by about 2 eV either way. Silica's is 9.9 eV against a measured 8.9 (Afanas'ev and Stesmans, 2000)."], "against_photoemission": "This very pair wasn't compared. In the check's Al₂Hf₂O₇ on Si, the insulator's conduction edge over the channel's valence edge is 0.76 eV below one group's measured value, and the barrier for holes is 1.77 eV above one group's measured value. Nitrogen moves the valence edge, and this design may miss by another amount.", "this_stack": {"electron_barrier_ev": 1.768, "hole_barrier_ev": 2.862, "r2scan_gap_at_one_k_point_ev": 1.122}, "mean_of_all_stacks": {"electron_barrier_ev": 1.439, "hole_barrier_ev": 3.192, "percent_with_a_gap": 100.0}, "partly_crystallised": false, "strongest_bragg_peak_of_the_cations": 0.231, "mean_atom_of_the_channel_faces": {"bonds_to_insulator_anions": 2.0, "bonds_to_insulator_cations": 0.0, "bonds_along_the_face": 0.0, "share_with_under_four_bonds": 0.0}, "largest_force_left_ev_angstrom": 0.299, "quench_ps": 13.8, "structure_from_learned_potential": {"lattice_angstrom": [[10.88, 0.0, 0.0], [0.0, 10.88, 0.0], [0.0, 0.0, 30.336]], "sites_fractional": [["Si", 0.0134, 0.0248, 0.4484], ["Si", 0.231, 0.2223, 0.4576], ["Si", 0.0389, 0.5293, 0.4438], ["Si", 0.2377, 0.7408, 0.4502], ["Si", 0.5414, 0.0008, 0.4495], ["Si", 0.7416, 0.2115, 0.4546], ["Si", 0.5114, 0.5152, 0.4444], ["Si", 0.7392, 0.699, 0.4412], ["Si", 0.1404, 0.3705, 0.4063], ["Si", 0.3788, 0.1151, 0.4114], ["Si", 0.1244, 0.8784, 0.4061], ["Si", 0.375, 0.6316, 0.4025], ["Si", 0.6271, 0.3605, 0.4088], ["Si", 0.8796, 0.131, 0.4019], ["Si", 0.6438, 0.869, 0.4015], ["Si", 0.8883, 0.6139, 0.3973], ["Si", 0.0052, 0.2579, 0.3593], ["Si", 0.2534, 0.9994, 0.3611], ["Si", 0.0028, 0.7565, 0.3579], ["Si", 0.2539, 0.5003, 0.3588], ["Si", 0.4978, 0.2445, 0.3621], ["Si", 0.7576, 0.0033, 0.3575], ["Si", 0.5025, 0.7534, 0.3584], ["Si", 0.7473, 0.4887, 0.3593], ["Si", 0.125, 0.125, 0.3138], ["Si", 0.375, 0.375, 0.3138], ["Si", 0.125, 0.625, 0.3138], ["Si", 0.375, 0.875, 0.3138], ["Si", 0.625, 0.125, 0.3138], ["Si", 0.875, 0.375, 0.3138], ["Si", 0.625, 0.625, 0.3138], ["Si", 0.875, 0.875, 0.3138], ["Si", 0.0, 0.0, 0.269], ["Si", 0.25, 0.25, 0.269], ["Si", 0.0, 0.5, 0.269], ["Si", 0.25, 0.75, 0.269], ["Si", 0.5, 0.0, 0.269], ["Si", 0.75, 0.25, 0.269], ["Si", 0.5, 0.5, 0.269], ["Si", 0.75, 0.75, 0.269], ["Si", 0.125, 0.375, 0.2241], ["Si", 0.375, 0.125, 0.2241], ["Si", 0.125, 0.875, 0.2241], ["Si", 0.375, 0.625, 0.2241], ["Si", 0.625, 0.375, 0.2241], ["Si", 0.875, 0.125, 0.2241], ["Si", 0.625, 0.875, 0.2241], ["Si", 0.875, 0.625, 0.2241], ["Si", 0.0, 0.25, 0.1793], ["Si", 0.25, 0.0, 0.1793], ["Si", 0.0, 0.75, 0.1793], ["Si", 0.25, 0.5, 0.1793], ["Si", 0.5, 0.25, 0.1793], ["Si", 0.75, 0.0, 0.1793], ["Si", 0.5, 0.75, 0.1793], ["Si", 0.75, 0.5, 0.1793], ["Si", 0.125, 0.125, 0.1345], ["Si", 0.375, 0.375, 0.1345], ["Si", 0.125, 0.625, 0.1345], ["Si", 0.375, 0.875, 0.1345], ["Si", 0.625, 0.125, 0.1345], ["Si", 0.875, 0.375, 0.1345], ["Si", 0.625, 0.625, 0.1345], ["Si", 0.875, 0.875, 0.1345], ["Si", 0.998, 0.002, 0.0906], ["Si", 0.2501, 0.2496, 0.0893], ["Si", 0.9976, 0.5028, 0.0876], ["Si", 0.2465, 0.7518, 0.0868], ["Si", 0.4926, 0.0061, 0.0879], ["Si", 0.7408, 0.258, 0.0879], ["Si", 0.4951, 0.5015, 0.0881], ["Si", 0.7525, 0.747, 0.092], ["Si", 0.124, 0.373, 0.0454], ["Si", 0.3694, 0.1333, 0.0387], ["Si", 0.118, 0.8821, 0.042], ["Si", 0.3636, 0.6169, 0.0417], ["Si", 0.6105, 0.3778, 0.0387], ["Si", 0.8694, 0.1272, 0.0482], ["Si", 0.6234, 0.8695, 0.0511], ["Si", 0.8686, 0.6298, 0.042], ["Si", 0.9995, 0.2421, 0.0029], ["Si", 0.2072, 0.0399, 0.9972], ["Si", 0.9683, 0.7809, 0.9978], ["Si", 0.2523, 0.4727, 0.994], ["Si", 0.466, 0.2768, 0.9878], ["Si", 0.7554, 0.9846, 0.0077], ["Si", 0.5066, 0.7425, 0.0058], ["Si", 0.7145, 0.533, 0.998], ["Hf", 0.5926, 0.1312, 0.7735], ["Hf", 0.7501, 0.919, 0.5031], ["O", 0.4445, 0.838, 0.9716], ["Al", 0.6023, 0.0879, 0.9221], ["Hf", 0.248, 0.2539, 0.7289], ["O", 0.7461, 0.0105, 0.7963], ["O", 0.4127, 0.9892, 0.6746], ["O", 0.6079, 0.7556, 0.8063], ["O", 0.5731, 0.4094, 0.6529], ["Hf", 0.3597, 0.8748, 0.9157], ["O", 0.0619, 0.6711, 0.7848], ["O", 0.4405, 0.5498, 0.7117], ["O", 0.6813, 0.042, 0.968], ["O", 0.5078, 0.0034, 0.8057], ["O", 0.6246, 0.8205, 0.7149], ["Al", 0.5957, 0.744, 0.5973], ["Hf", 0.796, 0.7238, 0.7013], ["O", 0.7527, 0.9986, 0.6547], ["Hf", 0.0886, 0.8393, 0.8241], ["Hf", 0.6808, 0.4053, 0.838], ["Hf", 0.7408, 0.1889, 0.6635], ["O", 0.0306, 0.4597, 0.6391], ["O", 0.1631, 0.7726, 0.6831], ["O", 0.1185, 0.1219, 0.4683], ["O", 0.5061, 0.2902, 0.7461], ["O", 0.2027, 0.9262, 0.8676], ["O", 0.2613, 0.4329, 0.872], ["O", 0.7332, 0.2414, 0.8018], ["O", 0.978, 0.2448, 0.8245], ["O", 0.2887, 0.2778, 0.5027], ["Al", 0.0529, 0.4854, 0.6965], ["O", 0.2666, 0.8696, 0.6049], ["O", 0.8361, 0.4628, 0.7982], ["Hf", 0.3425, 0.6048, 0.8672], ["Hf", 0.3959, 0.4532, 0.6503], ["O", 0.494, 0.9867, 0.8959], ["N", 0.0564, 0.3245, 0.722], ["Hf", 0.5836, 0.1153, 0.5551], ["Hf", 0.9545, 0.5763, 0.8367], ["O", 0.8209, 0.2572, 0.4968], ["Hf", 0.6318, 0.6318, 0.9058], ["O", 0.3344, 0.1063, 0.7549], ["O", 0.1542, 0.8725, 0.7626], ["O", 0.6857, 0.5974, 0.7274], ["Al", 0.0305, 0.546, 0.5863], ["O", 0.7481, 0.4716, 0.5342], ["O", 0.2889, 0.3826, 0.776], ["N", 0.3572, 0.3808, 0.9676], ["Hf", 0.5316, 0.6921, 0.7534], ["N", 0.3831, 0.464, 0.5816], ["O", 0.3281, 0.6157, 0.8025], ["Hf", 0.62, 0.427, 0.7194], ["O", 0.1369, 0.6326, 0.4628], ["O", 0.4428, 0.4809, 0.4892], ["O", 0.9175, 0.9654, 0.4849], ["O", 0.6086, 0.6444, 0.9778], ["Hf", 0.8259, 0.8939, 0.6083], ["O", 0.1718, 0.2105, 0.8823], ["O", 0.3765, 0.7845, 0.7299], ["Al", 0.3284, 0.6296, 0.5854], ["O", 0.6213, 0.6153, 0.4542], ["O", 0.4458, 0.7358, 0.5649], ["O", 0.911, 0.6375, 0.5717], ["Al", 0.8813, 0.3898, 0.5192], ["Al", 0.1046, 0.3449, 0.8576], ["Al", 0.4438, 0.3779, 0.7908], ["O", 0.16, 0.6485, 0.5894], ["O", 0.7807, 0.3371, 0.6138], ["O", 0.0979, 0.1384, 0.9839], ["Al", 0.2993, 0.6694, 0.6986], ["O", 0.986, 0.4457, 0.8864], ["Al", 0.4081, 0.8599, 0.5292], ["N", 0.0018, 0.7505, 0.944], ["O", 0.7908, 0.7294, 0.4912], ["N", 0.6508, 0.0916, 0.4773], ["O", 0.2938, 0.8077, 0.4939], ["O", 0.7149, 0.0419, 0.8807], ["O", 0.4788, 0.752, 0.8792], ["O", 0.9725, 0.9863, 0.8125], ["Al", 0.1989, 0.5321, 0.7804], ["O", 0.5, 0.2924, 0.8366], ["O", 0.9708, 0.0282, 0.8968], ["O", 0.7533, 0.7498, 0.6385], ["Al", 0.0159, 0.1685, 0.6965], ["Hf", 0.4107, 0.3406, 0.8988], ["Al", 0.0491, 0.7529, 0.7305], ["Hf", 0.6304, 0.4095, 0.585], ["O", 0.9279, 0.7695, 0.8538], ["O", 0.9643, 0.4792, 0.4847], ["O", 0.906, 0.1206, 0.7354], ["O", 0.6378, 0.5926, 0.5871], ["O", 0.3445, 0.6357, 0.6438], ["N", 0.9064, 0.8439, 0.7309], ["Hf", 0.6042, 0.9006, 0.8462], ["Al", 0.7705, 0.635, 0.546], ["O", 0.9257, 0.3068, 0.9636], ["O", 0.5365, 0.2917, 0.5411], ["O", 0.7596, 0.5622, 0.8654], ["O", 0.0831, 0.4517, 0.8103], ["O", 0.1913, 0.5538, 0.7201], ["Hf", 0.8531, 0.1198, 0.845], ["Al", 0.1377, 0.7945, 0.6234], ["O", 0.7767, 0.2991, 0.8829], ["O", 0.1566, 0.0922, 0.6998], ["O", 0.5337, 0.9044, 0.4943], ["O", 0.1283, 0.6536, 0.865], ["Al", 0.9414, 0.3352, 0.617], ["Al", 0.3943, 0.3771, 0.5287], ["Hf", 0.9001, 0.3133, 0.7656], ["O", 0.7491, 0.022, 0.5588], ["O", 0.9992, 0.8702, 0.6153], ["Al", 0.1368, 0.0609, 0.8975], ["O", 0.9879, 0.3883, 0.5644], ["O", 0.6077, 0.1769, 0.6145], ["O", 0.7108, 0.8019, 0.9002], ["Al", 0.8633, 0.3888, 0.9206], ["O", 0.7134, 0.7991, 0.5589], ["O", 0.236, 0.0019, 0.9446], ["Al", 0.5896, 0.9484, 0.6803], ["Hf", 0.8835, 0.8627, 0.9097], ["Hf", 0.2802, 0.9605, 0.7235], ["O", 0.8569, 0.8874, 0.9833], ["O", 0.1522, 0.5346, 0.9614], ["Al", 0.4001, 0.9392, 0.6195], ["O", 0.9582, 0.617, 0.7045], ["O", 0.9388, 0.1934, 0.6462], ["O", 0.5662, 0.4869, 0.7871], ["O", 0.7587, 0.5008, 0.947], ["O", 0.6222, 0.0894, 0.7107], ["Al", 0.1263, 0.6536, 0.9246], ["O", 0.4368, 0.001, 0.5642], ["N", 0.7682, 0.3221, 0.7123], ["N", 0.5172, 0.2238, 0.9378], ["Al", 0.8807, 0.9774, 0.763], ["N", 0.5074, 0.4995, 0.8852], ["O", 0.3019, 0.316, 0.6727], ["O", 0.2814, 0.7066, 0.9212], ["O", 0.5484, 0.8713, 0.6279]]}, "structure_after_r2scan": {"lattice_angstrom": [[10.88, 0.0, 0.0], [0.0, 10.88, 0.0], [0.0, 0.0, 30.336]], "sites_fractional": [["Si", 0.0129, 0.0249, 0.4478], ["Si", 0.2297, 0.2212, 0.4565], ["Si", 0.0365, 0.5296, 0.4431], ["Si", 0.2362, 0.7396, 0.4493], ["Si", 0.5396, 0.0014, 0.4489], ["Si", 0.7406, 0.2127, 0.4536], ["Si", 0.5107, 0.5155, 0.4443], ["Si", 0.7376, 0.6992, 0.4407], ["Si", 0.1387, 0.37, 0.4066], ["Si", 0.3772, 0.1146, 0.411], ["Si", 0.1232, 0.8778, 0.406], ["Si", 0.3745, 0.6309, 0.4023], ["Si", 0.6255, 0.3606, 0.4088], ["Si", 0.8788, 0.131, 0.4017], ["Si", 0.6415, 0.8697, 0.4013], ["Si", 0.8864, 0.6144, 0.3965], ["Si", 0.0051, 0.2575, 0.3589], ["Si", 0.252, 0.9988, 0.3607], ["Si", 0.0023, 0.7563, 0.3575], ["Si", 0.2529, 0.4996, 0.3588], ["Si", 0.4973, 0.2446, 0.3616], ["Si", 0.7573, 0.0027, 0.3573], ["Si", 0.5017, 0.7519, 0.358], ["Si", 0.7462, 0.4882, 0.3589], ["Si", 0.125, 0.125, 0.3138], ["Si", 0.375, 0.375, 0.3138], ["Si", 0.125, 0.625, 0.3138], ["Si", 0.375, 0.875, 0.3138], ["Si", 0.625, 0.125, 0.3138], ["Si", 0.875, 0.375, 0.3138], ["Si", 0.625, 0.625, 0.3138], ["Si", 0.875, 0.875, 0.3138], ["Si", 0.0, 0.0, 0.269], ["Si", 0.25, 0.25, 0.269], ["Si", 0.0, 0.5, 0.269], ["Si", 0.25, 0.75, 0.269], ["Si", 0.5, 0.0, 0.269], ["Si", 0.75, 0.25, 0.269], ["Si", 0.5, 0.5, 0.269], ["Si", 0.75, 0.75, 0.269], ["Si", 0.125, 0.375, 0.2241], ["Si", 0.375, 0.125, 0.2241], ["Si", 0.125, 0.875, 0.2241], ["Si", 0.375, 0.625, 0.2241], ["Si", 0.625, 0.375, 0.2241], ["Si", 0.875, 0.125, 0.2241], ["Si", 0.625, 0.875, 0.2241], ["Si", 0.875, 0.625, 0.2241], ["Si", 0.0, 0.25, 0.1793], ["Si", 0.25, 0.0, 0.1793], ["Si", 0.0, 0.75, 0.1793], ["Si", 0.25, 0.5, 0.1793], ["Si", 0.5, 0.25, 0.1793], ["Si", 0.75, 0.0, 0.1793], ["Si", 0.5, 0.75, 0.1793], ["Si", 0.75, 0.5, 0.1793], ["Si", 0.125, 0.125, 0.1345], ["Si", 0.375, 0.375, 0.1345], ["Si", 0.125, 0.625, 0.1345], ["Si", 0.375, 0.875, 0.1345], ["Si", 0.625, 0.125, 0.1345], ["Si", 0.875, 0.375, 0.1345], ["Si", 0.625, 0.625, 0.1345], ["Si", 0.875, 0.875, 0.1345], ["Si", 0.9973, 0.0022, 0.0906], ["Si", 0.2499, 0.2498, 0.0895], ["Si", 0.9987, 0.503, 0.0891], ["Si", 0.2466, 0.7531, 0.0873], ["Si", 0.4922, 0.0064, 0.0884], ["Si", 0.7419, 0.2565, 0.0892], ["Si", 0.4951, 0.503, 0.0886], ["Si", 0.7509, 0.7491, 0.092], ["Si", 0.1242, 0.3762, 0.0464], ["Si", 0.3709, 0.1331, 0.0387], ["Si", 0.1174, 0.8814, 0.0418], ["Si", 0.365, 0.6212, 0.042], ["Si", 0.613, 0.3754, 0.041], ["Si", 0.8677, 0.1275, 0.0484], ["Si", 0.6226, 0.8734, 0.0505], ["Si", 0.8734, 0.6309, 0.0438], ["Si", 0.9987, 0.2451, 0.0051], ["Si", 0.2044, 0.0426, 0.9988], ["Si", 0.9666, 0.7811, 0.9979], ["Si", 0.2538, 0.4779, 0.9962], ["Si", 0.4703, 0.2799, 0.99], ["Si", 0.7549, 0.9869, 0.007], ["Si", 0.5118, 0.7419, 0.0056], ["Si", 0.7223, 0.5284, 0.0027], ["Hf", 0.6051, 0.1325, 0.7692], ["Hf", 0.7505, 0.9193, 0.5015], ["O", 0.4614, 0.8253, 0.9655], ["Al", 0.6035, 0.0975, 0.9216], ["Hf", 0.2455, 0.2487, 0.7292], ["O", 0.7532, 0.0194, 0.7913], ["O", 0.4105, 0.9847, 0.6737], ["O", 0.6024, 0.7624, 0.806], ["O", 0.571, 0.4054, 0.6521], ["Hf", 0.3518, 0.8847, 0.9166], ["O", 0.0581, 0.6694, 0.7854], ["O", 0.4393, 0.5456, 0.7107], ["O", 0.689, 0.0438, 0.9652], ["O", 0.5119, 0.0208, 0.8048], ["O", 0.6246, 0.8202, 0.714], ["Al", 0.594, 0.7439, 0.5957], ["Hf", 0.7953, 0.723, 0.7002], ["O", 0.7536, 0.9977, 0.6526], ["Hf", 0.0873, 0.8402, 0.8239], ["Hf", 0.6913, 0.4082, 0.8362], ["Hf", 0.7379, 0.1872, 0.6605], ["O", 0.0271, 0.46, 0.6381], ["O", 0.1616, 0.7672, 0.6825], ["O", 0.117, 0.122, 0.468], ["O", 0.5086, 0.2919, 0.75], ["O", 0.1915, 0.9325, 0.8685], ["O", 0.2706, 0.4405, 0.8766], ["O", 0.7302, 0.247, 0.8017], ["O", 0.967, 0.2379, 0.8186], ["O", 0.287, 0.2767, 0.5017], ["Al", 0.0521, 0.4841, 0.6955], ["O", 0.2642, 0.8673, 0.6048], ["O", 0.8433, 0.4645, 0.7966], ["Hf", 0.3408, 0.6265, 0.8664], ["Hf", 0.3947, 0.4492, 0.6502], ["O", 0.4878, 0.9993, 0.8997], ["N", 0.0558, 0.3233, 0.7202], ["Hf", 0.5801, 0.1127, 0.553], ["Hf", 0.9599, 0.576, 0.837], ["O", 0.8188, 0.2583, 0.4962], ["Hf", 0.6579, 0.6245, 0.9126], ["O", 0.3256, 0.0992, 0.7542], ["O", 0.1525, 0.8686, 0.7618], ["O", 0.6848, 0.5959, 0.7262], ["Al", 0.0283, 0.5457, 0.585], ["O", 0.7444, 0.4738, 0.5332], ["O", 0.291, 0.3765, 0.7763], ["N", 0.3641, 0.3884, 0.9718], ["Hf", 0.532, 0.6912, 0.7536], ["N", 0.3867, 0.4612, 0.5813], ["O", 0.3309, 0.6058, 0.8011], ["Hf", 0.6163, 0.4267, 0.7188], ["O", 0.1362, 0.6312, 0.4622], ["O", 0.4416, 0.4823, 0.4893], ["O", 0.9184, 0.9667, 0.4852], ["O", 0.6206, 0.6406, 0.9832], ["Hf", 0.8263, 0.8923, 0.6066], ["O", 0.1544, 0.2135, 0.8835], ["O", 0.3754, 0.7808, 0.7294], ["Al", 0.3287, 0.6264, 0.5848], ["O", 0.6207, 0.6155, 0.455], ["O", 0.4441, 0.7348, 0.5641], ["O", 0.9091, 0.6391, 0.5716], ["Al", 0.878, 0.3918, 0.518], ["Al", 0.1222, 0.3604, 0.8642], ["Al", 0.4457, 0.3852, 0.7932], ["O", 0.16, 0.6447, 0.5884], ["O", 0.7763, 0.3366, 0.6118], ["O", 0.0971, 0.1425, 0.9865], ["Al", 0.2993, 0.6657, 0.6981], ["O", 0.9938, 0.4497, 0.8888], ["Al", 0.4053, 0.8592, 0.5282], ["N", 0.9961, 0.7491, 0.9438], ["O", 0.7931, 0.7307, 0.4901], ["N", 0.6507, 0.0918, 0.4757], ["O", 0.2916, 0.806, 0.4932], ["O", 0.7059, 0.0443, 0.8774], ["O", 0.4259, 0.7965, 0.863], ["O", 0.9726, 0.9827, 0.8114], ["Al", 0.2031, 0.5227, 0.7799], ["O", 0.507, 0.3212, 0.8423], ["O", 0.9619, 0.0272, 0.8969], ["O", 0.7533, 0.7508, 0.6377], ["Al", 0.0157, 0.1687, 0.6932], ["Hf", 0.4269, 0.3699, 0.9041], ["Al", 0.0482, 0.7483, 0.7305], ["Hf", 0.6257, 0.4112, 0.5833], ["O", 0.9275, 0.7697, 0.8548], ["O", 0.9592, 0.4848, 0.4844], ["O", 0.9096, 0.1192, 0.7326], ["O", 0.6371, 0.5926, 0.5879], ["O", 0.3437, 0.6322, 0.6432], ["N", 0.9072, 0.8416, 0.7294], ["Hf", 0.5819, 0.9048, 0.8471], ["Al", 0.7701, 0.6363, 0.5448], ["O", 0.9289, 0.3066, 0.9644], ["O", 0.5354, 0.2897, 0.5395], ["O", 0.7738, 0.5566, 0.8678], ["O", 0.0912, 0.449, 0.8134], ["O", 0.1898, 0.5516, 0.7204], ["Hf", 0.8511, 0.1161, 0.8428], ["Al", 0.1363, 0.791, 0.6227], ["O", 0.7803, 0.3032, 0.8829], ["O", 0.1545, 0.09, 0.6969], ["O", 0.5312, 0.9071, 0.4942], ["O", 0.1318, 0.6571, 0.8658], ["Al", 0.9371, 0.3363, 0.6153], ["Al", 0.3935, 0.3751, 0.5276], ["Hf", 0.8992, 0.31, 0.7636], ["O", 0.7462, 0.0202, 0.5575], ["O", 0.9988, 0.8687, 0.6152], ["Al", 0.1269, 0.0637, 0.898], ["O", 0.9846, 0.39, 0.5632], ["O", 0.6035, 0.1715, 0.6124], ["O", 0.7004, 0.7994, 0.8995], ["Al", 0.8698, 0.3877, 0.921], ["O", 0.7111, 0.7977, 0.5575], ["O", 0.2275, 0.007, 0.9456], ["Al", 0.588, 0.9456, 0.6783], ["Hf", 0.8766, 0.8627, 0.9095], ["Hf", 0.2752, 0.9565, 0.7214], ["O", 0.8551, 0.8861, 0.9838], ["O", 0.1542, 0.536, 0.9625], ["Al", 0.3978, 0.9376, 0.6183], ["O", 0.9562, 0.6133, 0.7047], ["O", 0.9359, 0.1945, 0.6438], ["O", 0.5687, 0.4939, 0.7869], ["O", 0.7672, 0.4974, 0.9505], ["O", 0.6166, 0.0894, 0.706], ["Al", 0.1265, 0.656, 0.9261], ["O", 0.4319, 0.0002, 0.5635], ["N", 0.761, 0.3156, 0.7116], ["N", 0.5273, 0.238, 0.9395], ["Al", 0.8866, 0.9775, 0.7604], ["N", 0.5064, 0.5402, 0.8912], ["O", 0.306, 0.31, 0.674], ["O", 0.2788, 0.7142, 0.9239], ["O", 0.5474, 0.8708, 0.6263]]}, "definitions": "The barrier for holes is the channel's valence edge less the insulator's, and that for electrons is the insulator's conduction edge less the channel's. By our own rule, the glass's valence edge passes over one filled level for every 20 anions, which in oxides usually puts it 0.2 to 0.7 eV under the highest, and with nitrogen can put it further. Its conduction edge passes over up to as many empty levels that are spread over fewer than ten atoms.", "run_times": ["r²SCAN and HSE06 on the channel's crystal in our DFT code (8 atoms): 26 s on 16 vCPUs (Intel Xeon).", "melt, quench and vibrations of the glass with PET-MAD, 6 runs (112 atoms): 1,191 to 1,265 s each on 4 vCPUs (Intel Xeon).", "r²SCAN relaxation of the glass in our DFT code, 6 runs (112 atoms): 150 to 450 s each on 16 vCPUs (AMD EPYC).", "levels of the glass in our DFT code, once with HSE06 and twice with dielectric-dependent PBE0, 6 runs (112 atoms): 351 to 1,227 s each on 16 vCPUs (AMD EPYC, Intel Xeon).", "melt and quench of the insulator on the channel with PET-MAD, 10 runs (226 atoms): 551 to 1,450 s each on 16 vCPUs (AMD EPYC, Intel Xeon).", "r²SCAN relaxation of the stack in our DFT code, 10 runs (226 atoms): 124 to 373 s each on 16 vCPUs (AMD EPYC, Intel Xeon)."]}